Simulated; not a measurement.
{"formula": "KAgFeBr5", "space_group": "C2/c", "property": "relaxed structure and formation energy", "method": {"name": "r²SCAN+U+rVV10 (U = 2.5 eV on Fe)", "program": "dft", "known_error": "On oxides and halides with a U in our tests, it missed measured formation enthalpies by 0.03 eV per atom and volumes by 2% on average. Its competing phases and elements may have used any of our builds. Put on one zero, their energies agreed within 0.13 meV per atom in nine of ten, but about one magnetic run in fifty ended in another state."}, "notes": ["A learned potential took the relaxation's first steps, and DFT finished it. No distortion of lower symmetry was looked for, except any that an order of spins or orbitals brings, so the crystal may be unstable against one.", "The hull is built from a list of measured and predicted phases of these elements, in the same method. Most of those were relaxed by a learned potential and then loosely by DFT, which in a few left the potential's cell as it was.", "The energies of the metals with a U, and of O₂, F₂ and Cl₂, each have a shift that is fitted to measured formation enthalpies.", "A label such as Br1 counts that element's sites, in the structure's order.", "The formation energy is relative to bcc K, fcc Ag, Fe's fitted energy and solid Br₂.", "Our list of phases has no other structure of this formula, so none was compared.", "Its gap is called direct or indirect in the zone of the magnetic cell, which is twice as large as the crystal's primitive cell and folds its bands.", "In our tests on five chlorides and bromides, the gap in r²SCAN with a U was up to 1.5 eV too narrow.", "r²SCAN+U+rVV10 can choose the wrong magnetic order, or give one to a crystal that really has none."], "values": {"formation_energy_eV_per_atom": -0.92, "energy_above_hull_meV_per_atom": 36, "band_gap_eV": 0.88, "gap_is_direct": true, "least_direct_gap_eV": 0.88, "density_g_per_cm3": 3.95, "volume_Å3_per_atom": 31.61, "magnetic_order": "antiferromagnetic", "kind_of_order_is_decided_in_this_method": true, "net_moment_μB_per_formula_unit": 0.0, "dimensions_of_bonding": 3, "is_polar": false, "nearest_neighbours_Å": {"Fe–Br": 2.35, "Ag–Br": 2.55, "K–Br": 3.21}, "neighbours": {"K": "9 Br at 3.21 to 3.83 Å", "Ag": "6 Br (2 at 2.55, 2 at 3.08 and 2 at 3.09 Å, the nearest two 180° apart) [AgBr₆ octahedron, uneven bonds, angles 80 to 100°]", "Fe": "4 Br (2 at 2.35 and 2 at 2.37 Å) [FeBr₄ tetrahedron]", "Br1": "2 Ag at 2.55 Å (128° apart) and 1 K at 3.21 Å", "Br2": "1 Fe at 2.35 Å, 1 Ag at 3.08 Å and 2 K at 3.35 and 3.60 Å", "Br3": "1 Fe at 2.37 Å, 1 Ag at 3.09 Å and 2 K at 3.38 and 3.83 Å"}, "lowest_mixture_of_other_formulas": [{"formula": "KFeBr4", "space_group": "Pnna", "share_of_atoms": 0.6, "formation_energy_eV_per_atom": -1.126, "structure_is_by_analogy": true}, {"formula": "Ag5Br6", "space_group": "C2/m", "share_of_atoms": 0.275, "formation_energy_eV_per_atom": -0.418, "structure_is_from": "Alexandria"}, {"formula": "KFeBr3", "space_group": "Pnma", "share_of_atoms": 0.125, "formation_energy_eV_per_atom": -1.32, "structure_is_from": "the Materials Project"}], "energy_above_that_mixture_meV_per_atom": 36}, "structure": {"cell": {"a": 9.441, "b": 12.536, "c": 9.173, "beta": 111.28}, "sites": [["K", "4e", 0, 0.3442, 0.25], ["Ag", "4a", 0, 0, 0], ["Fe", "4e", 0, 0.6723, 0.25], ["Br", "4e", 0, 0.0886, 0.25], ["Br", "8f", 0.1304, 0.2197, 0.6301], ["Br", "8f", 0.1694, 0.4353, 0.9497]], "relaxed_in": "r²SCAN+U+rVV10 (U = 2.5 eV on Fe)", "before_relaxation": {"source": "a calculated one from the Alexandria database", "space_group": "C2/c", "cell": {"a": 9.848, "b": 12.906, "c": 9.287, "beta": 110.08}, "sites": [["K", "4e", 0, 0.3406, 0.25], ["Ag", "4a", 0, 0, 0], ["Fe", "4e", 0, 0.6701, 0.25], ["Br", "4e", 0, 0.0855, 0.25], ["Br", "8f", 0.125, 0.223, 0.6305], ["Br", "8f", 0.1626, 0.4355, 0.94]]}}, "notes_on_the_results": {"notes": ["Through its 6 Br, Ag shares corners with 2 Ag (Ag–Br–Ag 128°) and 4 Fe. Through its 4 Br, Fe shares corners with 4 Ag. That count leaves out K.", "Occupations of the d shells' natural orbitals, out of 1 for each spin, with U = 2.5 eV on Fe: Fe, majority 1.00 × 5 and minority 0.30, 0.29, 0.23, 0.13, 0.11."]}, "run_times": {"relaxation_and_ground_state": ["The learned potential PET-OMat, first guess at the structure, which DFT may not use (16 atoms): 6 s on 4 vCPUs (AMD EPYC).", "r²SCAN+U+rVV10 single point, 18 runs (spin-polarised): from 7 s (16 atoms, 24 k-points, light settings) to 35 s (32 atoms, 18 k-points, light settings) on 16 vCPUs, summing to 5.9 min.", "r²SCAN+U+rVV10 single point (16 atoms, 24 k-points, light settings): 17 s on 4 vCPUs (Intel Xeon).", "r²SCAN+U+rVV10 relaxation, 2 runs (16 atoms, spin-polarised): 6 s (45 k-points, 2 steps) and 33 s (3×3×3 k-mesh, 7 steps) on 16 vCPUs.", "r²SCAN+U+rVV10 single point with band energies, 2 runs (32 atoms, 48 k-points, spin-polarised): 54 s (bands at 48 k-points) and 75 s (bands at 86 k-points) on 16 vCPUs (AMD EPYC).", "Together these used 2.4 vCPU-hours."]}}